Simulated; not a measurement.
{"formula": "C16H17N3O2", "space_group": "P-1", "property": "Bader charges", "method": {"name": "r²SCAN+rVV10, with Bader's analysis of the density", "program": "our DFT code", "known_error": "In our tests on over 100 crystals, our DFT code's and VASP's mean charges of an element differed by 0.01 e in the median, and by about 0.3 e at most, in perchlorates, where our DFT code's match a calculation with all the electrons."}, "notes": ["Sites are numbered by element in the order of the structure's list, and are given only where an element's atoms differ by 0.05 e or more.", "A Bader charge is not an oxidation state: in a salt it's usually smaller, and in an alloy it also counts how the atoms share the space.", "Our own script averages the atoms' charges, and gives any maximum of the density on a bond between two like atoms of a non-metal or metalloid to those atoms.", "The remaining notes are on the crystal's structure and ground state.", "In a crystal of molecules, the gap in r²SCAN+rVV10 was typically 35 to 45% narrower than by G₀W₀ in our tests."], "values": {"mean_charges_e": {"C": 0.25, "H": 0.15, "O": -1.28, "N": -1.33}, "charges_of_unlike_sites_e": {"C1": -0.05, "C2": -0.03, "C3": -0.04, "C4": -0.05, "C5": -0.03, "C6": 0.35, "C7": -0.04, "C8": -0.04, "C9": 0.33, "C10": -0.01, "C11": 1.98, "C12": -0.04, "C13": 1.55, "C14": -0.01, "C15": 0.02, "C16": 0.04, "H1": 0.06, "H2": 0.05, "H3": 0.07, "H4": 0.06, "H5": 0.07, "H6": 0.06, "H7": 0.06, "H8": 0.04, "H9": 0.49, "H10": 0.03, "H11": 0.5, "H12": 0.07, "H13": 0.49, "H14": 0.02, "H15": 0.04, "H16": 0.5, "H17": 0.02}, "mean_basin_volumes_Å3": {"C": 9.6, "H": 5.7, "O": 17.4, "N": 15.5}}, "structure": {"cell": {"a": 8.328, "b": 8.852, "c": 10.249, "alpha": 74.11, "beta": 83.7, "gamma": 70.65}, "sites": [["C", "2i", 0.0263, 0.2748, 0.384], ["C", "2i", 0.0329, 0.7954, 0.4902], ["C", "2i", 0.045, 0.5563, 0.6727], ["C", "2i", 0.0607, 0.7077, 0.9903], ["C", "2i", 0.068, 0.7835, 0.0909], ["C", "2i", 0.1649, 0.7006, 0.4222], ["C", "2i", 0.1764, 0.4623, 0.605], ["C", "2i", 0.1855, 0.5599, 0.9822], ["C", "2i", 0.2013, 0.7105, 0.1813], ["C", "2i", 0.2415, 0.5313, 0.4794], ["C", "2i", 0.3012, 0.8905, 0.2734], ["C", "2i", 0.3172, 0.4869, 0.0742], ["C", "2i", 0.3068, 0.9175, 0.764], ["C", "2i", 0.3273, 0.5624, 0.1743], ["C", "2i", 0.3869, 0.4158, 0.4175], ["C", "2i", 0.4607, 0.4877, 0.2802], ["H", "2i", -0.0041, 0.4979, 0.7685], ["H", "2i", 0.0236, 0.0748, 0.5589], ["H", "2i", 0.0298, 0.103, 0.8997], ["H", "2i", 0.0437, 0.237, 0.0801], ["H", "2i", 0.1308, 0.1992, 0.3336], ["H", "2i", 0.1799, 0.5005, 0.9043], ["H", "2i", 0.1947, 0.8769, 0.7657], ["H", "2i", 0.2309, 0.3301, 0.6493], ["H", "2i", 0.3303, 0.9179, 0.0653], ["H", "2i", 0.3434, 0.3153, 0.4076], ["H", "2i", 0.333, 0.9416, 0.5592], ["H", "2i", 0.4136, 0.371, 0.0681], ["H", "2i", 0.4381, 1.0128, 0.137], ["H", "2i", 0.4353, 0.6108, 0.7494], ["H", "2i", 0.4898, 0.3561, 0.4906], ["H", "2i", 0.482, 0.9945, 0.6335], ["H", "2i", 0.4836, 0.4198, 0.7107], ["O", "2i", 0.3351, 0.9285, 0.3733], ["O", "2i", 0.3598, 0.9235, 0.8701], ["N", "2i", 0.2113, 0.7812, 0.2891], ["N", "2i", 0.3482, 0.9554, 0.1461], ["N", "2i", 0.3763, 0.9572, 0.6419]], "relaxed_in": "r²SCAN+rVV10", "starting_structure": "a measured one from the Crystallography Open Database"}, "ground_state": {"method": "r²SCAN+rVV10", "program": "our DFT code", "energy_above_hull_meV_per_atom": 144, "magnetic_order": "none"}, "notes_on_the_results": {"notes": ["The basins leave out 3% of the cell, where the density is under 0.001 electrons per bohr³."]}, "run_times": {"this_property": ["Our DFT code, r²SCAN+rVV10 single point with Bader charges (76 atoms, 75 k-points): 30 s on 16 vCPUs (AMD EPYC)."]}}